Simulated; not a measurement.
{"formula": "Cu3Au4Al2", "space_group": "C2/m", "property": "plasma frequency and Fermi velocity", "method": {"name": "r²SCAN", "program": "The DFT code and BoltzTraP2 26.3.1", "known_error": "In our tests on 28 metals, its plasma frequencies missed the measured ones by 13% in the median and were mostly too high, most of all in the magnets Fe and FeSn, at 1.7 and 2.6 times the measured."}, "notes": ["BoltzTraP2 interpolated the bands from 10432 irreducible k-points. The sums over the Fermi surface are at 300 K, without spin–orbit coupling. The plasma frequency is Drude's, unscreened. All electrons are taken to have one mean free path λ, which isn't calculated. Correlations that make electrons heavier are left out."], "structure": {"cell": {"a": 12.136, "b": 3.89, "c": 6.024, "beta": 109.4}, "sites": [["Cu", "2a", 0, 0, 0], ["Cu", "4i", 0.1075, 0, 0.6658], ["Au", "4i", 0.2275, 0, 0.2956], ["Au", "4i", 0.4496, 0, 0.6789], ["Al", "4i", 0.3445, 0, 0.007]], "relaxed_in": "r²SCAN", "starting_structure": "a calculated one from the Alexandria database"}, "values": {"plasma_frequency_eV": 6.96, "rms_fermi_velocity_1e5_m_per_s": 10.2, "resistivity_times_mean_free_path_1e-16_ohm_m2": 10.7, "lowest_plasma_frequency_eV": 6.56, "highest_plasma_frequency_eV": 7.34, "resistivity_times_mean_free_path_along_best_axis_1e-16_ohm_m2": 9.87, "resistivity_times_mean_free_path_along_worst_axis_1e-16_ohm_m2": 11.8}, "ground_state": {"method": "r²SCAN", "program": "dft", "energy_above_hull_meV_per_atom": 23, "magnetic_order": "none"}, "notes_on_the_results": {"notes": ["The plasma frequency is 7.34 eV at 23° from c, 6.96 along b and 6.56 at 13° from [101], with a root mean square of 6.96. On their own k-mesh, these sums have 0.27 states per eV and atom at the Fermi level.", "The resistivity times λ is 9.87 × 10⁻¹⁶ Ω m² at 23° from [10−1], 10.5 along b and 11.8 at 16° from [101], with a harmonic mean of 10.7.", "The remaining notes are on the crystal's structure and ground state.", "Another structure of this formula, one from Alexandria in space group C2/m too but with its atoms arranged differently, lies 5 meV per atom below the crystal."]}, "run_times": {"this_property": ["r²SCAN single point with band energies, 19 runs (9 atoms, 360 k-points): from 14 s (bands at 164 k-points) to 53 s (bands at 1,139 k-points) on 16 vCPUs, summing to 7.2 min.", "BoltzTraP2, band interpolation and Boltzmann transport, 3 runs (9 atoms, 5 bands): from 14 s (164 irreducible k-points) to 20 s (1,171 irreducible k-points) on 4 vCPUs (Intel Xeon), summing to 51 s.", "BoltzTraP2, band interpolation and Boltzmann transport, 2 runs (9 atoms, 5 bands): 42 s (3,416 irreducible k-points) and 4.7 min (10,432 irreducible k-points) on 32 vCPUs (AMD EPYC).", "Together these used 4.8 vCPU-hours."]}}